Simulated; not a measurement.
{"reaction": "CuCp(CO) → CuCp + CO", "what": "Loss of CO from carbonyl(cyclopentadienyl)copper as a neutral molecule, in the gas", "ligands": {"Cp": "cyclopentadienyl", "CO": "carbonyl"}, "about": "Each species is calculated as one uncharged molecule in vacuum, in its lowest form found, whatever its form in a real solid, liquid or vapour. Molecules are chosen to fill series, and some have never been made.", "series": ["Loss of L from CuCpL as a neutral molecule, in the gas", "Loss of CO from Cu(CO)Z as a neutral molecule, in the gas"], "method": {"program": "The DFT code, in Gaussian basis sets, with all electrons and scalar relativity (X2C).", "structures": "Shapes, conformers and spins were searched with the learned potential OrbMol-v2. The lowest few of each spin were then relaxed in PBE0-D3(BJ), which also gave the harmonic vibrations. That used x2c-TZVPPall on C and H, and the energies' basis on other atoms.", "energies": "Single points on those structures, each with a search for lower electronic states, in x2c-TZVPPall (quadruple zeta from K on) with added diffuse functions, and with no counterpoise correction. Open shells are unrestricted, and so is a singlet where that lowers it. Each species has the spin that is lowest in ωB97M-V, which is the main method. ωB97M(2) is a double hybrid. Its second-order term can fail badly for a partly filled d shell, above all in the first row.", "CCSD(T)": "On restricted Hartree–Fock orbitals, in x2c-TZVPPall, plus MP2's change on going to x2c-QZVPPall with added diffuse functions. Hf to Hg instead have cc-pwCVTZ-PP and cc-pwCVQZ-PP, with core potentials. The valence is correlated, with any shells just under it, and the rest is frozen. It isn't extrapolated to a complete basis.", "thermal_terms": "An ideal gas at 1 bar, of rigid rotors with PBE0-D3(BJ)'s unscaled harmonic vibrations. The entropy of modes under about 100 cm⁻¹ is damped by Grimme's formula. Only one conformer counts, so entropies and free energies of floppy molecules are rough. All the methods share these terms, and the spin–orbit shift.", "charges_and_bond_orders": "Intrinsic charges and spin populations come from the DFT code's own form of intrinsic atomic orbitals, and bond orders are Wiberg–Mayer indices in similar orbitals.", "spin_orbit_coupling": "Only degenerate radicals' first-order lowering is counted, from their PBE0 orbitals, or for a free atom from the DFT code's built-in PBE atom."}, "check_against_measurements": "On 25 measured binding enthalpies of neutral ligands (mostly CO on transition metals, and amines and ethers on group 13), ωB97M-V is off by a mean of 13 kJ/mol (12%), and misses the marks that were set beforehand. Its changes between like molecules are 52% off, and 23 of the 27 clear ones have the right sign. The other methods' mean errors are PBE0-D3(BJ) 14% (a miss), r²SCAN-D4 17% (a miss), ωB97M(2) 27% (a miss), CCSD(T) 9.9% on 18. CCSD(T)'s leaves out 2 cases with a free Cu atom or opposed spins, withheld by a rule made after this check showed that such values can be far off.", "check_of_the_search": "Of 139 random reactions that were searched again, with 2.5 times the effort and other random starts, 0 of 263 species and 2 of 32 saddles came out over 4 kJ/mol lower. The largest fall in a barrier was 41 kJ/mol (13%). The reaction enthalpies moved by a mean of 0.1 kJ/mol (0.04%). That leaves out 1 whose repeat hadn't ended.", "doubts": ["Some of these results are doubtful; see the notes after them."], "products_less_reactants": {"enthalpy_at_298_K_kJ_per_mol": {"ωB97M-V": 173.5, "PBE0-D3(BJ)": 205.3, "r²SCAN-D4": 257.9, "ωB97M(2)": 225.9, "CCSD(T)": 204.0}, "agreement": "The 5 values agree on its sign. They span 84 kJ/mol, or 49% of ωB97M-V's.", "its_parts_kJ_per_mol": {"ωB97M-V electronic energy": 181.5, "spin–orbit shift": 0.0, "PBE0-D3(BJ) zero-point energy": -11.2, "heating to 298 K": 3.1}, "PBE0-D3(BJ)_entropy_at_298_K_J_per_mol_K": 154, "ωB97M-V_Gibbs_energy_at_1_bar_kJ_per_mol": {"298 K": 128, "500 K": 95, "700 K": 63}, "D3(BJ)_dispersion's_part_of_PBE0's_value_kJ_per_mol": 5.6}, "the_broken_bond_in_PBE0-D3(BJ)": {"ligand": "CO", "distances_Å": {"Cu–C": 1.753}, "bond_order": 0.79, "relaxed_force_constant_N_per_m": 306, "ligand's_intrinsic_charge_e": -0.13, "ligand's_Bader_charge_e": -0.13, "electronic_energy_to_part_the_unrelaxed_fragments_kJ_per_mol": 215, "their_relaxation_afterwards_kJ_per_mol": {"the rest": -1, "the ligand": -1}}, "ceilings_on_the_rate": {"method": "A rough ceiling, as no path was searched: the equilibrium constant, times the rate at which the two products would rejoin if every collision of hard spheres 5 Å across did so, and at most kT/h. A barrier to rejoining, a change of spin or the need to line up makes the real rate lower, perhaps by powers of ten. It's the forward rate alone, in the high-pressure limit, so a small molecule at a reactor's pressure can be far slower, and a surface far faster. The rates aren't checked against measurements, and an error of 10 kJ/mol changes one 8-fold at 300 °C. The methods share their entropies, whose error can be tenfold too, and isn't in the spread.", "200 °C": {"log10_of_the_rate_per_s": {"ωB97M-V": -1.1, "PBE0-D3(BJ)": -4.6, "r²SCAN-D4": -10.4, "ωB97M(2)": -6.9, "CCSD(T)": -4.5}, "spread_across_methods_in_powers_of_ten": 9.3, "in_ωB97M-V": {"set_by": "the products' parting", "ΔH_kJ_per_mol": 173, "log10_of_the_prefactor_of_exp(−ΔH/RT)_per_s": 18.0}}, "300 °C": {"log10_of_the_rate_per_s": {"ωB97M-V": 2.2, "PBE0-D3(BJ)": -0.7, "r²SCAN-D4": -5.5, "ωB97M(2)": -2.5, "CCSD(T)": -0.5}, "spread_across_methods_in_powers_of_ten": 7.7, "in_ωB97M-V": {"set_by": "the products' parting", "ΔH_kJ_per_mol": 172, "log10_of_the_prefactor_of_exp(−ΔH/RT)_per_s": 17.9}}, "400 °C": {"log10_of_the_rate_per_s": {"ωB97M-V": 4.6, "PBE0-D3(BJ)": 2.1, "r²SCAN-D4": -2.0, "ωB97M(2)": 0.5, "CCSD(T)": 2.2}, "spread_across_methods_in_powers_of_ten": 6.6, "in_ωB97M-V": {"set_by": "the products' parting", "ΔH_kJ_per_mol": 171, "log10_of_the_prefactor_of_exp(−ΔH/RT)_per_s": 17.8}}}, "species": [{"species": "CuCp(CO)", "name": "carbonyl(cyclopentadienyl)copper", "formula": "C6H5CuO", "spin": "singlet", "starts_relaxed": {"by the learned potential": 40, "by DFT, until clearly higher": 1}, "in_PBE0-D3(BJ)": {"bonds_to_the_centre": [{"ligand": "Cp", "count": 1, "binds": "by 5 of its 5 possible donor atoms", "distances_Å": {"Cu–C": [2.167, 2.168, 2.169, 2.17, 2.171]}, "sum_of_those_bonds'_orders": 0.49, "ligand's_intrinsic_charge_e": -0.77}, {"ligand": "CO", "count": 1, "distances_Å": {"Cu–C": 1.753}, "bond_order": 0.79, "relaxed_force_constant_N_per_m": 306, "ligand's_intrinsic_charge_e": -0.13}], "angles_degrees": {"C–Cu–Cp": [180]}, "centre's_charge_e": {"intrinsic": 0.9, "Bader": 0.58}, "dipole_moment_D": 0.29, "highest_filled_level_eV": -6.39, "orbital_gap_eV": 5.21, "zero_point_energy_kJ_per_mol": 240.9, "entropy_at_298_K_J_per_mol_K": 347, "strongest_harmonic_infrared_bands_[cm⁻¹,km/mol]": [[290, 13], [527, 7], [802, 128], [1030, 39], [2178, 1074]], "atoms_Å": "Cu 0.000 0.000 0.000; C -0.277 -0.492 2.096; C -1.448 0.144 1.609; C -1.094 1.450 1.184; C 0.297 1.621 1.407; C 0.801 0.421 1.971; H -0.219 -1.490 2.501; H -2.437 -0.287 1.580; H -1.766 2.187 0.773; H 0.867 2.512 1.196; H 1.823 0.240 2.265; C 0.335 -0.616 -1.607; O 0.553 -1.016 -2.645"}}, {"species": "CuCp", "name": "(cyclopentadienyl)copper", "formula": "C5H5Cu", "spin": "singlet", "spins_tried": ["singlet", "triplet"], "starts_relaxed": {"by the learned potential": 30, "by DFT, until clearly higher": 2}, "in_PBE0-D3(BJ)": {"bonds_to_the_centre": [{"ligand": "Cp", "count": 1, "binds": "by 5 of its 5 possible donor atoms", "distances_Å": {"Cu–C": [2.158, 2.158, 2.158, 2.159, 2.159]}, "sum_of_those_bonds'_orders": 0.66, "ligand's_intrinsic_charge_e": -0.9}], "centre's_charge_e": {"intrinsic": 0.89, "Bader": 0.54}, "dipole_moment_D": 2.35, "highest_filled_level_eV": -5.68, "orbital_gap_eV": 3.53, "zero_point_energy_kJ_per_mol": 216.4, "entropy_at_298_K_J_per_mol_K": 303, "strongest_harmonic_infrared_bands_[cm⁻¹,km/mol]": [[305, 9], [762, 11], [784, 159], [1019, 61], [3254, 8]], "atoms_Å": "Cu 0.000 0.000 0.000; C 1.941 -0.126 0.936; C 1.049 -1.031 1.579; C 0.610 -1.978 0.611; C 1.230 -1.658 -0.630; C 2.053 -0.514 -0.429; H 2.477 0.681 1.412; H 0.791 -1.030 2.627; H -0.038 -2.820 0.797; H 1.134 -2.216 -1.549; H 2.689 -0.052 -1.169"}}, {"species": "CO", "name": "carbon monoxide", "formula": "CO", "smiles": "[C-]#[O+]", "spin": "singlet"}], "notes_on_the_results": {"doubts": ["ωB97M-V's reaction energy is 31 kJ/mol below CCSD(T)'s 212 (both electronic), so the main value is unsure."]}, "run_times": ["search over shapes, conformers and spins, with the learned potential OrbMol-v2, 3 runs (2 to 13 atoms): 11 to 90 s each on 4 vCPUs (AMD EPYC, Intel Xeon).", "PBE0-D3(BJ) relaxations and vibrations, in the DFT code (13 atoms): 119 s on 8 vCPUs (AMD EPYC).", "single points in four functionals, with PBE0's charges and bond orders, in the DFT code (13 atoms): 98 s on 8 vCPUs (AMD EPYC).", "PBE0-D3(BJ) relaxations and vibrations, in the DFT code, 2 runs (2 to 11 atoms): 6 to 204 s each on 4 vCPUs (AMD EPYC).", "single points in four functionals, with PBE0's charges and bond orders, in the DFT code, 2 runs (2 to 11 atoms): 9 to 638 s each on 4 vCPUs (AMD EPYC).", "CCSD(T) in a triple-zeta basis, and MP2 in a quadruple-zeta one, in the DFT code, 2 runs (11 to 13 atoms): 72 to 252 s each on 16 vCPUs (AMD EPYC, Intel Xeon).", "CCSD(T) in a triple-zeta basis, and MP2 in a quadruple-zeta one, in the DFT code (2 atoms): 3 s on 4 vCPUs (AMD EPYC).", "PBE0-D3(BJ) single points of the two unrelaxed fragments, in the DFT code (11 atoms): 26 s on 4 vCPUs (AMD EPYC)."]}